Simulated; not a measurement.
{"fragment": "Ru(cyclo[CCHCHCHCHCH])", "formula": "RuC6H5", "face": "RuAl(110)", "about": "Part of a network of reactions for the thermal atomic layer deposition of RuAl on itself. The slab was cut from the crystal at rev-vdW-DF2's lattice (a = 2.993 Å), and is 6.3 Å thick, with its lowest 50% of atoms held and Al and Ru outermost. In rev-vdW-DF2 its surface energy is 42% above that of the lowest face that was tried, (100), at chemical potentials midway between those of the film's equilibria with its two neighbouring solids. In rev-vdW-DF2's tests of this slab with Cl, CO and an adatom, a finer k-mesh than the energies' moved an energy of adsorption by up to 0.007 eV (0.4%), a wider cell (where the site was the same) by 0.01 eV (0.6%), and more held layers by 0.05 eV (2.7%), where the percentages are of those energies' mean size. The clean slab has no moment in rev-vdW-DF2, but r²SCAN+rVV10 has a magnetic state that is 1 meV an atom lower, which isn't used.", "method": "Plane-wave PAW DFT. rev-vdW-DF2 made the structures and vibrations, from starts that learned potentials proposed, and r²SCAN+rVV10, optB88-vdW and RPBE are single points on those structures. optB88-vdW is close kin to rev-vdW-DF2, so their agreement shows little, and RPBE has no dispersion, so it binds large fragments too weakly. A star marks what is adsorbed. Each fragment is alone in its cell on a clean face, where a film that grows is crowded and rough. Energies are electronic, with no zero-point energy unless they say so. The slab is Al32Ru32, with its lowest 32 atoms held, in a cell of 1.01 nm² by 25 Å, with a dipole correction. Its k-mesh is 2×2 shifted for structures and 3×3 for energies, which are extrapolated from a Gaussian smearing of 0.2 eV. Each energy had a search for lower electronic states. rev-vdW-DF2's also tested for a magnet, and the other methods have spin only where it found one. Free molecules and solids were relaxed in rev-vdW-DF2 too, in cells and meshes of their own, and each method has one cutoff for them and the slab. Atoms count as bonded within 1.22 times the sum of their covalent radii plus 0.1 Å, and hollows of different stacking aren't told apart. Wavenumbers are with the slab held still, so by the reduced mass the stretch of a bond to one of its atoms is too low, by up to about half where that atom is much the lighter.", "search": "The learned potential PET-MAD relaxed 112 starts, which were made by docking it at random sites. It then tried 96 changes to the lowest. Another learned potential relaxed 144 more starts. DFT relaxed 3 of the proposed structures.", "known_errors": ["Against 9 binding energies of H, O and small molecules on Ru, Rh and Ir, derived from measurements, the mean absolute error was 0.33 eV (29% of the mean size) in rev-vdW-DF2, 0.49 (43%) in r²SCAN+rVV10, 0.33 (29%) in optB88-vdW and 0.29 (25%) in RPBE. In rev-vdW-DF2, all of them were too strong. RPBE's error is mostly that of NH₃ and two alkanes, which it binds too weakly or not at all. In rev-vdW-DF2, 7 differences between them of over 0.2 eV (0.61 on average) were 25% off, and 100% had the right sign. So rev-vdW-DF2 missed our pass mark (0.2 eV and 25%, with differences under 50% off and 85% right in sign). Trends between faces are barely tested. No measured case had a halogen, a precursor or a large ligand, or was on Mo or a compound.", "In all 26 whole reactions that were checked against tabulated enthalpies (of metal halides, carbonyls and RuO₄), all four methods put the way from the gaseous precursor to the film too far uphill, by a mean 1.6 to 1.9 eV a molecule (47% to 57% of the mean size). Their spread doesn't show this error, and how it's shared among the steps is unknown.", "A random 75 early fragments were searched again, about three times as hard and from another seed. In rev-vdW-DF2 that found a state over 0.1 eV lower (3% of a mean formation energy) in 6 of them, by at most 0.8 eV. The larger ones among them had had about 50 to 65 starts on PET-MAD, where later ones have 112."], "first_starts_that_became_something_else_on_PET-MAD": {"Ru(CHCHCHCHCHC)*": 5, "Ru(cyclo[CCCHCHCHCH])* + H*": 1, "Ru(CHCHCHCHCH)C*": 1}, "formation_energy_eV": {"reaction": "Ru(solid) + 6 CH4(g) → Ru(cyclo[CCHCHCHCHCH])* + 9.5 H2(g)", "rev-vdW-DF2": 6.08, "r²SCAN+rVV10": 6.75, "optB88-vdW": 6.14, "RPBE": 8.02, "range": "1.94 eV, 29% of their mean size (0.67 eV without RPBE)", "signs": "agree"}, "in_rev-vdW-DF2": {"bonded": "Ru to 1 Al and 2 Ru; C to 1 Al; C to 1 Ru (×4); C to 1 Al and 1 Ru", "bonds_to_the_slab_Å": {"Ru1–Ru(s)": [2.38, 2.39], "Ru1–Al(s)": [2.52], "C2–Al(s)": [2.27], "C3–Ru(s)": [2.33], "C5–Ru(s)": [2.16], "C7–Ru(s)": [2.4], "C7–Al(s)": [2.53], "C9–Ru(s)": [2.21], "C11–Ru(s)": [2.29]}, "own_bonds_Å": {"Ru1–C2": 1.96, "C2–C3": 1.46, "C3–C5": 1.43, "C5–C7": 1.43, "C7–C9": 1.47, "C2–C11": 1.47, "C9–C11": 1.43}, "bader_charge_e": -1.0, "bader_charges_e": {"Ru1": -0.14, "C2": -0.39, "C3": -0.13, "C5": -0.09, "C7": -0.21, "C9": -0.11, "C11": -0.13}, "work_function_eV": {"clean": 4.91, "with_it": 4.21}, "d_band_centre_of_the_bonded_atoms_when_clean_eV": -0.83, "largest_move_of_a_slab_atom_Å": 0.29, "wavenumbers_cm-1": "97 113 128 195 227 253 282 305 319 459 484 563 592 623 777 802 818 874 889 898 946 984 992 1094 1105 1203 1282 1337 1354 1389 1412 2987 3040 3058 3072 3077", "poses_and_their_eV_above_it_on_the_structures_mesh": [["Ru to 1 Al and 2 Ru; C to 1 Al; C to 1 Ru (×4); C to 1 Al and 1 Ru", 0.0], ["Ru to 2 Al and 2 Ru; C to 1 Ru", 0.89]], "structure_Å": "Ru1 0.00 0.00 1.77; C2 -1.62 1.04 2.14; C3 -2.89 0.33 2.23; H4 -2.85 -0.73 2.48; C5 -4.14 1.01 2.41; H6 -5.00 0.50 2.83; C7 -4.13 2.42 2.14; H8 -5.07 2.96 2.34; C9 -2.90 3.20 2.23; H10 -2.96 4.18 2.73; C11 -1.65 2.51 2.19; H12 -0.76 3.01 2.58; Al(s) -1.36 0.99 -0.11; Ru(s) 1.33 0.95 0.03; Ru(s) -0.44 -1.56 0.02; Ru(s) -3.95 0.96 0.25; Al(s) -4.82 3.42 -0.08; Ru(s) -2.19 3.40 0.15"}, "notes_on_the_results": {"doubts": ["It has a ring that lies on the slab, and holds its Ru by only one carbon, so it's well on the way to splitting."]}, "run_times": ["a search for a fragment's poses with the learned potential PET-MAD (76 atoms): 452 s on 16 vCPUs (AMD EPYC).", "relaxations with a learned potential, and not DFT (76 atoms): 31 s on one shared H100.", "rev-vdW-DF2 relaxation of a slab, 4 runs (64 to 76 atoms): 22 to 212 s each on 16 vCPUs (AMD EPYC, Intel Xeon).", "rev-vdW-DF2 single point on a slab, with a search for lower electronic states, 3 runs (64 to 76 atoms): 15 to 615 s each on 16 vCPUs (AMD EPYC, Intel Xeon).", "r²SCAN+rVV10 single point on a slab, with a search for lower electronic states, 2 runs (64 to 76 atoms): 130 to 202 s each on 16 vCPUs (AMD EPYC, Intel Xeon).", "optB88-vdW single point on a slab, with a search for lower electronic states, 2 runs (64 to 76 atoms): 29 to 50 s each on 16 vCPUs (AMD EPYC).", "RPBE single point on a slab, with a search for lower electronic states, 2 runs (64 to 76 atoms): 24 to 28 s each on 16 vCPUs (AMD EPYC).", "rev-vdW-DF2 force constants of an adsorbate by finite differences in the DFT code, 2 runs (76 atoms): 461 to 536 s each on 16 vCPUs (AMD EPYC)."]}